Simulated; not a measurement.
{"formula": "SbPO2F6", "space_group": "P-1", "property": "band gap", "method": {"name": "HSE06, without phonons or spin–orbit coupling, but for the values that name the coupling", "program": "dft", "known_error": "In our tests on crystals of molecules or rare-gas atoms, HSE06's gap was 2 to 4.6 eV narrower than our G₀W₀'s and 3.8 narrower than one measured band gap, though 0.3 above one edge of absorption."}, "notes": ["The change that spin–orbit coupling makes to the gap is from HSE06 made self-consistent with it.", "Coordinates of k are in the reciprocal axes of the conventional cell."], "structure": {"cell": {"a": 5.412, "b": 7.226, "c": 7.145, "alpha": 87.62, "beta": 77.6, "gamma": 84.26}, "sites": [["Sb", "2i", 0.0843, 0.2386, 0.2496], ["P", "2i", 0.2735, 0.8032, 0.3289], ["O", "2i", 0.054, 0.7263, 0.4664], ["O", "2i", 0.2885, 0.0099, 0.3263], ["F", "2i", 0.1126, 0.5476, 0.8038], ["F", "2i", 0.1801, 0.9138, 0.7432], ["F", "2i", 0.2277, 0.1845, -0.0064], ["F", "2i", 0.2657, 0.7388, 0.1315], ["F", "2i", 0.3512, 0.3724, 0.2778], ["F", "2i", 0.4781, 0.2862, 0.6314]], "relaxed_in": "r²SCAN+rVV10", "starting_structure": "a calculated one from the Materials Project"}, "values": {"band_gap_eV": 6.92, "gap_type": "indirect", "valence_top_at": "zone-boundary point k = (0, 0.5, 0)", "conduction_bottom_at": "Γ", "least_direct_gap_eV": 6.96, "least_direct_gap_at": "Γ", "band_gap_with_spin_orbit_eV": 6.93, "least_direct_gap_with_spin_orbit_eV": 6.96}, "ground_state": {"method": "r²SCAN+rVV10", "program": "dft", "energy_above_hull_meV_per_atom": 0, "band_gap_eV": 5.6, "band_gap_with_spin_orbit_eV": 5.6, "magnetic_order": "none"}, "run_times": {"this_property": ["HSE06 single point with band energies (20 atoms, 24 k-points, bands at 5 k-points): 21 s on 16 vCPUs (AMD EPYC).", "HSE06 single point (20 atoms, 18 k-points): 8 s on 16 vCPUs (Intel Xeon 6975P-C).", "HSE06+SOC single point (20 atoms, 18 k-points): 62 s on 16 vCPUs (AMD EPYC).", "Together these used 24 vCPU-minutes."]}}